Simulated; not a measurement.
{"formula": "Hf3Zr4P8", "space_group": "C2/m", "property": "Bader charges", "method": {"name": "r²SCAN, with Bader's analysis of the density", "program": "our DFT code", "known_error": "In our tests on over 100 crystals, our DFT code's and VASP's mean charges of an element differed by 0.01 e in the median, and by about 0.3 e at most, in perchlorates, where our DFT code's match a calculation with all the electrons."}, "notes": ["Sites are numbered by element in the order of the structure's list, and are given only where an element's atoms differ by 0.05 e or more.", "A Bader charge is not an oxidation state: in a salt it's usually smaller, and in an alloy it also counts how the atoms share the space.", "Our own script averages the atoms' charges, and gives any maximum of the density on a bond between two like atoms of a non-metal or metalloid to those atoms.", "Electrons between the atoms, as in an electride, count as an atom's unless the density has a maximum there.", "The values leave out spin–orbit coupling."], "values": {"mean_charges_e": {"Hf": 1.87, "Zr": 1.8, "P": -1.6}, "charges_of_unlike_sites_e": {"P1": -1.74, "P2": -1.55, "P3": -1.55, "P4": -1.56}, "mean_basin_volumes_Å3": {"Hf": 13.2, "Zr": 13.3, "P": 24.4}}, "structure": {"cell": {"a": 10.474, "b": 10.502, "c": 7.406, "beta": 134.97}, "sites": [["Hf", "2a", 0, 0, 0], ["Hf", "4f", 0.25, 0.25, 0.5], ["Zr", "2b", 0, 0.5, 0], ["Zr", "2c", 0, 0, 0.5], ["Zr", "4e", 0.25, 0.25, 0], ["P", "4g", 0, 0.2487, 0], ["P", "4h", 0, 0.2547, 0.5], ["P", "4i", 0.2533, 0, 0.0094], ["P", "4i", 0.2536, 0, 0.4972]], "relaxed_in": "r²SCAN", "starting_structure": "a calculated one from the Alexandria database"}, "ground_state": {"method": "r²SCAN", "program": "our DFT code", "energy_above_hull_meV_per_atom": 49, "magnetic_order": "none"}, "run_times": {"this_property": ["Our DFT code, r²SCAN single point with Bader charges (15 atoms, 300 k-points): 15 s on 16 vCPUs (AMD EPYC)."]}}